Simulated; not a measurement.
{"conductor": "Pd2Si (Fe2P type)", "space_group": "P-62m (189)", "shape": "a free-standing wire along [2-1-10]", "atoms_in_the_bare_cut's_repeat": "Pd8Si4", "nominal_diameter_nm_at_r²SCAN's_lattice": 0.58, "series": ["The wires of Pd2Si (Fe2P type) along [2-1-10]"], "about": "The ballistic conductance counts the channels that are open along the current, with the atoms at rest. It's the most that this perfect periodic structure could pass, with ideal contacts, and isn't a resistivity: a real line conducts far less once it's longer than a mean free path, and roughness can scatter its surface's states most.", "method": "Plane-wave PAW DFT in VASP, in r²SCAN, PBEsol, RPBE and PBEsol+SOC, at 450 eV, with the datasets Si and Pd, about 11 Å of vacuum and no dipole correction. The structure is r²SCAN's, and in PBEsol and RPBE it's scaled evenly to that method's own bulk volume, without being relaxed again. PBEsol+SOC adds spin–orbit coupling to PBEsol's converged potential, without further self-consistency. The self-consistent run, which gives the work function, has a Gaussian smearing of 0.06 eV, and k-points that span 60 Å or more. In its fixed potential we took the bands and their slopes at 40 k-points in r²SCAN, on a mesh that is 4 times as fine near the Fermi level. Our own script then continued each level linearly across its cell of that mesh, found the chemical potential at 300 K, and averaged the number of open channels over the electrons' energies. The bulk's values are calculated likewise, along the same direction. The nominal diameter and cross-section are those of a cylinder that holds the conductor's atoms at the bulk's mean volume for an atom. The excess energy is at 0 K, over as much of the bulk crystal as its atoms make. 1 fΩ m² is 10⁻¹⁵ Ω m², and one quantum is 77.5 µS.", "structure_found_by": "Of the round cuts of about this diameter through the crystal, we took the one that breaks the fewest bonds for its girth and keeps near the formula, by a count of bonds and not by DFT. It keeps r²SCAN's bulk lattice along its axis, in the shortest repeat. PBEsol relaxed all its atoms, both as cut and from a shaken start with no symmetry. The shaken one ended no lower, to within 5 meV, so r²SCAN then relaxed the other. Longer repeats and other packings weren't searched, so it needn't be the lowest form, and a real wire might reconstruct or break up. r²SCAN's relaxation has 0.1 eV of smearing, and k-points that span 80 Å or more. With those it also tried a start with parallel moments and one with mixed signs. No moment of 0.1 μB stayed that lowers the cell by 3 meV, so the final runs start with no spin. r²SCAN was also searched again with its final run's settings, from parallel and mixed moments, and the lowest settled state is taken if it's over 3 meV lower, in that method alone and with no further relaxation.", "tests": "Our sums gave free electrons' exact conductance within 1% in one, two and three dimensions, but they can miscount at a node or a small gap, usually upwards, unless the mesh there is very fine. Several metals' bulk conductances are within about 1% of those that a second code, our DFT code, gave by another method, and CoSi's and CuAl2's within 3%. A finer mesh moved most tested bulks' by at most about 1%. In six wires, of Cu, Ru, Mo, NiAl, CoSi and NbAs, a cutoff of 600 eV, 5 Å more vacuum or denser k-points in the self-consistent run moved r²SCAN's conductance by at most 1.3%, its excess energy by 0.2% and its work function by 0.09 eV (2%). Two other settings matter more. ", "lab_check": "The conductance hasn't been checked against measurements. The work functions missed our check, on 24 clean faces of ten elements, in films of 1.5 nm or more, against Derry, Kern and Worth's recommended values (as arXiv:1902.07811 quotes them). On average r²SCAN's were 0.28 eV (5.9%) off, PBEsol's 0.20 eV (4.2%) and RPBE's 0.41 eV (8.7%), mostly too low, where our mark was 5%. Their changes between faces were 38 to 43% off, against a mark of 35%, though about 89% had the right sign.", "doubts": ["Some of these results are doubtful; see the notes after them."], "results": {"r²SCAN": {"ballistic_conductance_along": {"[2-1-10]": {"in_quanta_of_2e2_over_h": 1.14, "per_area_of_the_cross_section_per_fOhm_m2": 0.336, "the_bulk's_per_fOhm_m2": 0.357, "over_the_bulk's": 0.94, "quanta_with_the_chemical_potential_shifted_by_eV": {"-0.2": 1.33, "-0.1": 1.62, "+0.1": 1.73, "+0.2": 1.09}, "conductivity_over_the_bulk's_if_all_states_had_one_lifetime": 0.411}}, "gap_eV": 0.04, "density_of_states_at_the_chemical_potential_per_eV_and_atom_of_the_conductor": 0.606, "the_bulk's_density_of_states": 0.192, "work_function_eV": 4.45, "excess_energy_eV_per_atom": 1.043, "excess_energy_per_nominal_surface_J_m2": 1.7}, "PBEsol": {"lengths_scaled_by": 0.9935, "ballistic_conductance_along": {"[2-1-10]": {"in_quanta_of_2e2_over_h": 1.23, "per_area_of_the_cross_section_per_fOhm_m2": 0.369, "the_bulk's_per_fOhm_m2": 0.353, "over_the_bulk's": 1.05, "quanta_with_the_chemical_potential_shifted_by_eV": {"-0.2": 0.734, "-0.1": 1.64, "+0.1": 1.64, "+0.2": 1.06}, "conductivity_over_the_bulk's_if_all_states_had_one_lifetime": 0.449}}, "gap_eV": 0.04, "density_of_states_at_the_chemical_potential_per_eV_and_atom_of_the_conductor": 0.691, "the_bulk's_density_of_states": 0.198, "work_function_eV": 4.54, "excess_energy_eV_per_atom": 1.135, "excess_energy_per_nominal_surface_J_m2": 1.88}, "RPBE": {"lengths_scaled_by": 1.0131, "ballistic_conductance_along": {"[2-1-10]": {"in_quanta_of_2e2_over_h": 1.17, "per_area_of_the_cross_section_per_fOhm_m2": 0.336, "the_bulk's_per_fOhm_m2": 0.359, "over_the_bulk's": 0.936, "quanta_with_the_chemical_potential_shifted_by_eV": {"-0.2": 1.13, "-0.1": 1.57, "+0.1": 1.39, "+0.2": 1.11}, "conductivity_over_the_bulk's_if_all_states_had_one_lifetime": 0.398}}, "gap_eV": 0.04, "density_of_states_at_the_chemical_potential_per_eV_and_atom_of_the_conductor": 0.842, "the_bulk's_density_of_states": 0.212, "work_function_eV": 4.32, "excess_energy_eV_per_atom": 0.802, "excess_energy_per_nominal_surface_J_m2": 1.28}, "PBEsol+SOC": {"lengths_scaled_by": 0.9935, "ballistic_conductance_along": {"[2-1-10]": {"in_quanta_of_2e2_over_h": 1.17, "per_area_of_the_cross_section_per_fOhm_m2": 0.349, "the_bulk's_per_fOhm_m2": 0.35, "over_the_bulk's": 0.999, "quanta_with_the_chemical_potential_shifted_by_eV": {"-0.2": 0.775, "-0.1": 1.64, "+0.1": 1.67, "+0.2": 1.07}, "conductivity_over_the_bulk's_if_all_states_had_one_lifetime": 0.431}}, "density_of_states_at_the_chemical_potential_per_eV_and_atom_of_the_conductor": 0.659, "the_bulk's_density_of_states": 0.199}}, "agreement_on_the_conductance_per_area": {"[2-1-10]": {"range_across_methods_as_percent_of_their_mean": 9, "it_is": "above the bulk's in some methods, and below it in others"}}, "inside_the_wire": {"about": "In r²SCAN. The shares of the conductance along [2-1-10] weigh each state by its projections on the atoms' spheres, which favour d orbitals.", "a_bond_joins_atoms_of_the_ideal_cut_within_A": 3.06, "percent_of_the_bulk's_bonds_lost": 42, "mean_change_in_a_bond's_length_percent": -2.5, "widest_distance_across_between_nuclei_A": 5.0, "percent_of_atoms_that_lost_a_bond": 100, "percent_of_the_conductance_on_those": 100}, "structure_in_r²SCAN": {"repeat_A": [[6.4791, 0.0, 0.0]], "currents'_directions": {"[2-1-10]": [1.0, 0.0, 0.0]}, "atoms_A": [["Pd", 4.963, 3.742, 6.838], ["Pd", 0.924, 4.133, 8.793], ["Si", 3.332, 4.03, 8.728], ["Si", 0.12, 5.644, 7.044], ["Pd", 2.531, 5.712, 7.14], ["Pd", 0.875, 4.009, 5.486], ["Si", 0.262, 2.345, 7.369], ["Pd", 2.572, 2.407, 7.157], ["Pd", 4.966, 5.699, 8.712], ["Si", 3.188, 4.212, 5.415], ["Pd", 5.105, 2.504, 9.121], ["Pd", 4.831, 5.962, 5.493]]}, "notes_on_the_results": {"doubts": ["An atom moved by 0.7 Å from the ideal cut, so this has partly rebuilt itself, and may no longer have the named faces or the crystal's packing.", "In r²SCAN, PBEsol and RPBE it has a gap, so only thermal carriers conduct, and their number is very unsure, as these functionals usually underestimate gaps. The work function is then counted from within that gap."]}, "run_times": ["r²SCAN relaxation of a bulk crystal, in VASP, 2 runs (9 atoms): 97 to 179 s each on 16 vCPUs (AMD EPYC, Intel Xeon).", "r²SCAN bands of a bulk crystal, in VASP (9 atoms): 724 s on 32 vCPUs (AMD EPYC).", "PBEsol relaxation of a bulk crystal, in VASP, 2 runs (9 atoms): 49 to 246 s each on 16 vCPUs (AMD EPYC).", "PBEsol bands of a bulk crystal, in VASP (9 atoms): 239 s on 32 vCPUs (AMD EPYC).", "RPBE relaxation of a bulk crystal, in VASP, 2 runs (9 atoms): 89 to 162 s each on 16 vCPUs (AMD EPYC).", "RPBE bands of a bulk crystal, in VASP (9 atoms): 246 s on 32 vCPUs (AMD EPYC).", "PBEsol bands with spin–orbit coupling of a bulk crystal, in VASP (9 atoms): 772 s on 32 vCPUs (AMD EPYC).", "PBEsol relaxation of a wire, in VASP, 2 runs (12 atoms): 352 to 371 s each on 32 vCPUs (AMD EPYC).", "r²SCAN relaxation of a wire, in VASP (12 atoms): 198 s on 32 vCPUs (AMD EPYC).", "r²SCAN single point of a wire, in VASP, 4 runs (12 atoms): 204 to 455 s each on 32 vCPUs (AMD EPYC, Intel Xeon).", "r²SCAN bands of a wire, in VASP (12 atoms): 620 s on 32 vCPUs (AMD EPYC).", "r²SCAN single point of a bulk crystal, in VASP (9 atoms): 444 s on 16 vCPUs (AMD EPYC).", "PBEsol bands of a wire, in VASP (12 atoms): 243 s on 32 vCPUs (AMD EPYC).", "PBEsol single point of a bulk crystal, in VASP (9 atoms): 140 s on 16 vCPUs (Intel Xeon).", "RPBE bands of a wire, in VASP (12 atoms): 261 s on 32 vCPUs (Intel Xeon).", "RPBE single point of a bulk crystal, in VASP (9 atoms): 158 s on 16 vCPUs (AMD EPYC).", "PBEsol bands with spin–orbit coupling of a wire, in VASP (12 atoms): 969 s on 32 vCPUs (Intel Xeon)."]}